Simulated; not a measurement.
{"formula": "Sc2Mg2CuAgAu2", "space_group": "P-4m2", "property": "Mössbauer parameters", "of": {"nucleus": "197Au"}, "method": {"name": "r²SCAN", "program": "dft", "known_error": "Those of linear gold(I) were 11 to 38% too small, and those of square-planar gold(III) up to 1.9 mm/s off, most of all where the measured one is near zero."}, "notes": ["Spin–orbit coupling is left out, which can move the gradients at and beside Au. In our tests it moved some heavy elements' by next to nothing, and Bi's in Bi₂Se₃ by over half.", "The line was fitted to shifts from −1.47 to +2.45 mm/s, so one outside that range may be further off."], "caution": "Some of these results are doubtful; see the notes after them.", "values": {"sites": {"Au1": {"isomer_shift_mm_per_s": null, "quadrupole_splitting_mm_per_s": 0.14, "Vzz_1e21_V_per_m2": 1.36, "asymmetry": 0, "Vzz_axis": "along c"}, "Au2": {"isomer_shift_mm_per_s": null, "quadrupole_splitting_mm_per_s": -0.19}}}, "structure": {"cell": {"a": 4.65, "c": 6.613}, "sites": [["Sc", "2g", 0, 0.5, 0.2407], ["Mg", "2g", 0, 0.5, 0.7545], ["Cu", "1a", 0, 0, 0], ["Ag", "1c", 0.5, 0.5, 0.5], ["Au", "1b", 0.5, 0.5, 0], ["Au", "1d", 0, 0, 0.5]], "relaxed_in": "r²SCAN", "starting_structure": "a calculated one from the Open Quantum Materials Database"}, "ground_state": {"method": "r²SCAN", "program": "dft", "energy_above_hull_meV_per_atom": 16, "magnetic_order": "none"}, "notes_on_the_results": {"notes": ["The parameters are for atoms at rest. Velocities are for the γ ray of 77.3 keV. The splitting has the sign of eQVzz, for the ground level's tabulated quadrupole moment Q of +547 mb (Stone, IAEA, INDC(NDS)-0833, 2021). A site's number counts its element's sites in the structure's order.", "At Au1 the isomer shift comes out as +5.85 mm/s.", "At Au1, a coarser mesh of k-points changes the quadrupole splitting by 0.01 mm/s.", "At Au2 the isomer shift comes out as +5.37 mm/s.", "At Au2, a coarser mesh of k-points changes the quadrupole splitting by 0.05 mm/s.", "So its gradient, in 10²¹ V/m², isn't given as a value: Vzz = −1.77 along c and η = 0.", "By Löwdin's projections in the DFT code, Au1's d orbitals hold 9.66 electrons, and dxy + dx²−y² − (dxz + dyz)/2 − dz² is 0.00, with z along the axis of Vzz; Au2's d orbitals hold 9.69 electrons, and dxy + dx²−y² − (dxz + dyz)/2 − dz² is 0.00, with z along the axis of Vzz. These counts move charge from anions to cations, so they compare only between sites with like neighbours, and to about 0.03 electron. A positive imbalance makes Vzz more positive, but uneven p orbitals, which aren't counted, often outweigh it.", "The isomer shift is against a source in Pt, from the density at the nucleus by a straight line that is fitted to the measured shifts of 12 sites. It misses those by nearly a fifth of their range, so the shift isn't given as a value."]}, "run_times": {"this_property": ["r²SCAN single point with electric field gradients (8 atoms, 2,704 k-points): 67 s on 4 vCPUs (Intel Xeon).", "r²SCAN single point with electric field gradients on a coarser k-mesh as a check (8 atoms, 1,280 k-points): 56 s on 4 vCPUs (Intel Xeon).", "r²SCAN single point (8 atoms, 640 k-points): 39 s on 4 vCPUs (AMD EPYC).", "Together these used 11 vCPU-minutes."]}}